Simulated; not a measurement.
{"formula": "CaAlPO", "space_group": "Pmc2_1", "property": "electric field gradients and quadrupole couplings", "method": {"name": "r²SCAN", "program": "dft", "known_error": "In our tests on 74 crystals, 83 quadrupole couplings of various elements lay typically 10% from the measured ones, and within 25% four times in five, though small ones can be far off."}, "notes": ["The gradients are for atoms at rest. Vzz is the tensor's principal value of largest size. A coupling is the size of eQVzz/h, for the isotope's tabulated quadrupole moment Q (Stone, IAEA, INDC(NDS)-0833, 2021).", "The remaining notes are on the crystal's structure and ground state.", "The gap in r²SCAN is typically 20 to 30% too narrow, by our tests."], "caution": "Some of these results are doubtful; see the notes after them.", "structure": {"cell": {"a": 3.979, "b": 6.786, "c": 5.634}, "sites": [["Ca", "2a", 0, 0.2122, 0], ["Al", "2b", 0.5, 0.3822, 0.4027], ["P", "2a", 0, 0.2164, 0.5012], ["O", "2b", 0.5, 0.3919, 0.0744]], "relaxed_in": "r²SCAN", "starting_structure": "a calculated one from the Open Quantum Materials Database"}, "values": {"sites": {"Ca": {"Vzz_1e21_V_per_m2": -2.95, "asymmetry": 0.26, "isotope": "43Ca", "quadrupole_coupling_size_MHz": 2.92, "highest_NQR_line_MHz": 0.621}, "Al": {"Vzz_1e21_V_per_m2": 1.73, "asymmetry": 0.13, "Vzz_axis": "at 69° to its shortest bond (to O)", "isotope": "27Al", "quadrupole_coupling_size_MHz": 6.12, "highest_NQR_line_MHz": 1.83}, "P": {"Vzz_1e21_V_per_m2": -3.78, "asymmetry": 0.96}, "O": {"Vzz_1e21_V_per_m2": 4.09, "asymmetry": 0.78, "isotope": "17O", "quadrupole_coupling_size_MHz": 2.53, "highest_NQR_line_MHz": 0.695}}}, "ground_state": {"method": "r²SCAN", "program": "dft", "energy_above_hull_meV_per_atom": 69, "magnetic_order": "none"}, "notes_on_the_results": {"notes": ["Among the atoms of Al, Vzz lies along 2 different directions.", "By Löwdin's projections, Al's p orbital along the axis of Vzz holds 0.46 electrons, and the two across it 0.53 each on average. These counts move charge from anions to cations, so they compare only between sites with like neighbours, and to about 0.03 electron. In our tests an imbalance of under 0.2 electron followed the gradient poorly.", "Where the asymmetry is near 1, Vzz's sign and axis say little."]}, "run_times": {"this_property": ["r²SCAN single point with electric field gradients (8 atoms, 240 k-points): 7 s on 4 vCPUs (AMD EPYC).", "r²SCAN single point (8 atoms, 240 k-points): 13 s on 4 vCPUs (AMD EPYC).", "Together these used 80 vCPU-seconds."]}}